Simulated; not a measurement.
{"material": "amorphous SiO₂/largely crystalline HfO₂ with an oxide layer of 75% C and 25% Al", "family": "dipole layers between amorphous silica and largely crystalline hafnia", "design": {"dopant": "C", "codopant": "Al", "share": 25}, "added_cations_1e14_per_cm2": {"Al": 1.81, "C": 5.44}, "method": "Learned potentials made this structure. NEP89 quenched the two films, and PET-MAD relaxed them, and then, with every mass set to 25 u, melted the middle of the stack at 5000 K, held it at 3200 K for 4.5 ps, cooled it to 1400 K in 9 ps and then to 100 K, and relaxed it. r²SCAN at 500 eV (PAW, Γ point, dipole correction) then relaxed it for up to 12 steps, towards 0.12 eV/Å. Atoms tagged 0 stayed where the potentials put them, and those tagged 2 moved as one body. The undoped stacks' and crystalline oxides' values were calculated beforehand in the DFT code, with the same PAW files. A threshold shift is the vacuum step of a blank, which is the same stack with a layer of HfO₂, less this stack's. In trials with C alone, no chain of bonds joined the silica to the hafnia in 12 of 16 cells. The shift of such a cell is that of two separate faces with the oxide between them, and not of a bonded gate stack. About half of the carbon was free CO₂.", "check_against_measurements": "This method missed its check: for six elements, differences between mean shifts were 0.32 V off, where 0.25 was allowed and predicting no change gives 0.44. That supports a large change's direction, and not its size. The other quantities are unchecked. Measured with Al alone, in other stacks: +40 mV for each 10¹⁴/cm² (Suarez-Segovia et al., IEEE Electron Device Letters), and +0.12 V for 0.56 nm of its oxide (Zheng et al., IEEE Transactions on Electron Devices, 2022). No measured shift was compared for C.", "limits": "There is no silicon channel, gate metal or fixed charge, and the layer was put at the interface by hand. The potentials have no explicit long-range electrostatics. PET-MAD's energies favour large dipoles more than r²SCAN's do, so it probably exaggerates differences between layers. The slab's free faces can set its gap. The melt's height is fixed by an assumed volume for each oxide, which the added thickness mostly repeats.", "note": "This is one small glass. Its step scatters from glass to glass by 0.6 to 1.2 V, depending on the layer, so only the mean of many is a prediction. A state's shares are as the DFT code divides it among the atoms, and another division would give other shares.", "zero_of_the_shifts": "The blank only adds HfO₂ to HfO₂, which should shift nothing, yet its vacuum step lies 0.26 ± 0.05 V from that of the stack with no layer, for an unknown cause. So the zero of these shifts is unsure by about that much, and those from the blank were mostly more negative than the measured ones.", "threshold_shift_of_all_cells_V": {"mean": -0.354, "standard_error": 0.119, "cells": 121, "mean_from_the_stack_with_no_layer": -0.088}, "r2SCAN": {"vacuum_step_hafnia_less_silica_eV": -2.185, "slab_gap_eV": 4.061, "highest_filled_state_shares": {"O": 0.94, "Si": 0.01, "Hf": 0.01, "Al": 0.04, "C": 0.0}, "lowest_empty_state_shares": {"O": 0.4, "Si": 0.0, "Hf": 0.59, "Al": 0.0, "C": 0.0}, "threshold_shift_V": 0.495, "largest_force_left_eV_per_angstrom": 1.298, "dopants": {"Al": {"effective_coordination_number": 3.56, "oxygen_bond_angstrom": 1.726, "share_of_its_oxygens_on_Si": 0.29, "share_of_its_oxygens_on_Hf": 0.29}, "C": {"effective_coordination_number": 2.26, "oxygen_bond_angstrom": 1.2, "share_of_its_oxygens_on_Si": 0.0, "share_of_its_oxygens_on_Hf": 0.38}}, "Si_O_Si_bridges": 47, "oxygens_on_one_Si": 2, "O_O_bonds": 0}, "structure_from_the_learned_potentials": {"cell_angstrom": [10.5, 10.5, 30.0], "elements": "O O O O O O O O O Si O O Si Si O Si Si Si O O O O O O O Si O O O O O Si O O O O O O O O O O Si Si Si O Si O O O Si O O O Si Si O O Si Si Si O Si O Si Si O O Si O Si Si O Hf O O O O O O O Hf Hf O O O Hf Hf O Hf O O O Hf Hf O Hf O O O Hf O O O O O O Hf O O O O Hf O O Hf O Hf Hf O O O O Hf O Hf O O O O O Hf O Hf Hf O Hf Hf O Hf O Hf O O O O O O O O O O Al O O C C C Al C O O C C O O O", "tags": "10010001001010111010110111011000110111100011001000000010111011111011000022212112122111212112221111111212121121222111112212211211122222122122212211111111111111111111111", "positions_angstrom": [[2.687, 2.308, 10.323], [7.977, 2.748, 6.943], [0.426, 9.484, 7.526], [1.703, 10.315, 12.783], [2.584, 2.646, 5.816], [4.185, 0.449, 6.277], [9.515, 9.741, 5.339], [1.594, 5.897, 9.899], [2.039, 4.202, 7.842], [7.746, 1.691, 8.139], [9.682, 0.204, 12.181], [6.371, 1.012, 7.682], [2.239, 0.939, 9.552], [0.568, 9.525, 5.899], [5.783, 4.405, 12.935], [5.298, 4.986, 9.724], [1.662, 5.964, 11.512], [9.56, 9.828, 8.313], [5.283, 0.543, 10.156], [1.297, 8.131, 5.402], [8.666, 6.162, 10.158], [3.052, 10.05, 9.682], [8.597, 4.931, 5.702], [8.884, 8.166, 11.994], [7.487, 2.014, 9.719], [2.395, 2.92, 11.818], [0.085, 3.268, 6.314], [7.886, 5.914, 12.604], [5.857, 6.037, 10.811], [8.351, 9.051, 7.558], [9.152, 0.88, 8.143], [5.559, 10.349, 6.935], [3.767, 2.619, 12.665], [0.117, 6.215, 12.009], [2.138, 6.81, 7.577], [0.844, 0.618, 10.305], [9.529, 9.311, 9.827], [6.313, 1.992, 12.074], [2.168, 4.503, 11.966], [9.245, 4.48, 8.286], [2.243, 1.184, 7.968], [7.773, 6.522, 7.653], [9.059, 6.591, 11.676], [4.184, 7.899, 12.272], [9.147, 3.828, 6.777], [1.614, 5.299, 5.519], [5.187, 3.158, 12.095], [8.038, 7.598, 5.316], [1.598, 0.23, 5.566], [6.657, 4.666, 8.913], [1.607, 3.85, 6.324], [4.051, 5.562, 8.836], [10.165, 6.702, 6.682], [6.602, 9.758, 5.795], [6.656, 1.084, 10.778], [1.216, 6.734, 6.242], [1.027, 2.24, 12.369], [3.934, 8.998, 13.373], [4.608, 9.642, 9.694], [2.69, 1.112, 6.399], [6.27, 5.852, 12.375], [2.8, 7.019, 11.993], [8.897, 9.603, 11.289], [4.727, 8.479, 10.817], [0.702, 0.692, 11.944], [8.066, 5.465, 8.833], [4.903, 3.663, 10.563], [7.421, 10.221, 11.165], [8.619, 6.443, 6.28], [5.19, 9.317, 8.167], [2.451, 5.576, 8.59], [8.099, 9.102, 5.946], [5.551, 3.932, 22.867], [4.082, 7.433, 24.254], [2.786, 2.186, 24.629], [4.17, 9.32, 20.422], [5.228, 9.183, 24.679], [6.953, 5.68, 21.044], [9.469, 5.849, 20.477], [8.081, 3.934, 22.677], [6.961, 7.405, 19.04], [6.668, 5.683, 23.157], [1.417, 2.186, 23.154], [1.698, 2.199, 21.053], [9.51, 8.143, 18.083], [6.484, 5.971, 16.604], [1.418, 9.185, 23.152], [0.524, 5.465, 19.243], [10.479, 2.183, 24.681], [2.994, 0.434, 20.641], [9.685, 0.509, 18.996], [2.787, 9.188, 24.626], [2.785, 5.689, 24.628], [4.081, 0.433, 24.257], [8.336, 3.912, 20.533], [4.212, 2.019, 20.385], [3.134, 3.918, 20.531], [7.196, 7.947, 15.624], [4.486, 4.105, 18.992], [3.99, 5.093, 15.599], [5.682, 9.041, 19.094], [2.831, 7.435, 22.669], [1.675, 9.2, 20.988], [5.226, 5.682, 24.679], [4.951, 9.583, 17.399], [8.036, 5.686, 24.633], [6.965, 2.244, 20.965], [5.743, 2.383, 19.06], [0.301, 3.935, 22.867], [6.94, 9.166, 21.021], [0.302, 7.435, 22.866], [10.48, 9.184, 24.679], [9.332, 7.434, 24.259], [1.75, 3.835, 19.059], [9.46, 2.152, 20.879], [5.646, 5.702, 19.449], [1.405, 7.408, 19.144], [0.48, 9.356, 19.204], [4.08, 3.932, 24.257], [8.082, 0.434, 22.675], [9.464, 9.086, 20.573], [8.038, 2.186, 24.634], [8.083, 7.433, 22.675], [0.38, 2.152, 19.428], [1.711, 5.616, 20.962], [6.669, 2.185, 23.159], [1.761, 0.499, 19.086], [1.513, 8.774, 14.996], [4.213, 5.694, 20.918], [2.831, 0.435, 22.671], [5.553, 0.435, 22.867], [9.334, 0.433, 24.258], [0.303, 0.434, 22.863], [1.416, 5.686, 23.153], [2.996, 7.405, 20.484], [5.228, 2.183, 24.684], [6.669, 9.184, 23.157], [8.216, 0.442, 20.513], [5.555, 7.433, 22.866], [9.331, 3.934, 24.261], [8.037, 9.187, 24.632], [8.244, 7.49, 20.602], [2.829, 3.935, 22.673], [10.478, 5.685, 24.682], [6.999, 4.023, 19.02], [8.273, 2.603, 16.024], [3.339, 0.47, 15.31], [9.943, 6.062, 17.47], [1.067, 9.411, 17.091], [2.222, 5.761, 16.938], [4.401, 7.269, 18.987], [0.863, 3.558, 15.278], [4.522, 0.481, 16.502], [5.072, 1.886, 17.315], [5.371, 7.019, 13.015], [0.912, 8.715, 16.077], [7.65, 1.665, 15.757], [6.832, 6.961, 16.099], [2.703, 9.91, 14.119], [9.951, 7.293, 17.271], [7.039, 0.713, 15.497], [0.571, 2.074, 17.029], [0.717, 2.821, 16.145], [3.111, 5.419, 16.267], [9.759, 3.809, 19.025], [10.489, 7.672, 16.085], [6.706, 0.434, 19.132]]}, "structure_after_r2SCAN": {"cell_angstrom": [10.5, 10.5, 30.0], "elements": "O O O O O O O O O Si O O Si Si O Si Si Si O O O O O O O Si O O O O O Si O O O O O O O O O O Si Si Si O Si O O O Si O O O Si Si O O Si Si Si O Si O Si Si O O Si O Si Si O Hf O O O O O O O Hf Hf O O O Hf Hf O Hf O O O Hf Hf O Hf O O O Hf O O O O O O Hf O O O O Hf O O Hf O Hf Hf O O O O Hf O Hf O O O O O Hf O Hf Hf O Hf Hf O Hf O Hf O O O O O O O O O O Al O O C C C Al C O O C C O O O", "tags": "10010001001010111010110111011000110111100011001000000010111011111011000022212112122111212112221111111212121121222111112212211211122222122122212211111111111111111111111", "positions_angstrom": [[2.673, 2.273, 10.344], [7.977, 2.748, 6.943], [0.426, 9.484, 7.526], [1.644, 10.186, 12.55], [2.584, 2.646, 5.816], [4.185, 0.449, 6.277], [9.515, 9.741, 5.339], [1.589, 5.874, 9.9], [2.039, 4.202, 7.842], [7.746, 1.691, 8.139], [9.62, 0.218, 12.134], [6.371, 1.012, 7.682], [2.215, 0.929, 9.537], [0.568, 9.525, 5.899], [5.762, 4.387, 12.931], [5.293, 4.978, 9.712], [1.634, 5.936, 11.51], [9.56, 9.828, 8.313], [5.235, 0.539, 10.152], [1.297, 8.131, 5.402], [8.649, 6.161, 10.165], [3.01, 10.03, 9.683], [8.597, 4.931, 5.702], [8.845, 8.16, 12.0], [7.468, 1.996, 9.724], [2.366, 2.887, 11.83], [0.085, 3.268, 6.314], [7.861, 5.903, 12.603], [5.832, 6.018, 10.818], [8.351, 9.051, 7.558], [9.152, 0.88, 8.143], [5.559, 10.349, 6.935], [3.749, 2.613, 12.666], [0.094, 6.213, 12.009], [2.138, 6.81, 7.577], [0.766, 0.667, 10.207], [9.508, 9.29, 9.825], [6.275, 1.965, 12.074], [2.102, 4.464, 11.972], [9.245, 4.48, 8.286], [2.243, 1.184, 7.968], [7.773, 6.522, 7.653], [9.036, 6.585, 11.681], [4.155, 7.875, 12.25], [9.147, 3.828, 6.777], [1.614, 5.299, 5.519], [5.161, 3.149, 12.078], [8.038, 7.598, 5.316], [1.598, 0.23, 5.566], [6.657, 4.666, 8.913], [1.607, 3.85, 6.324], [4.051, 5.562, 8.836], [10.165, 6.702, 6.682], [6.602, 9.758, 5.795], [6.618, 1.066, 10.762], [1.216, 6.734, 6.242], [1.015, 2.17, 12.377], [3.894, 8.994, 13.338], [4.572, 9.631, 9.681], [2.69, 1.112, 6.399], [6.246, 5.84, 12.375], [2.782, 6.975, 11.999], [8.847, 9.585, 11.268], [4.692, 8.453, 10.794], [0.642, 0.669, 11.843], [8.066, 5.465, 8.833], [4.893, 3.651, 10.549], [7.365, 10.19, 11.148], [8.619, 6.443, 6.28], [5.19, 9.317, 8.167], [2.451, 5.576, 8.59], [8.099, 9.102, 5.946], [5.202, 3.834, 22.627], [3.733, 7.335, 24.014], [2.437, 2.088, 24.389], [3.812, 9.255, 20.156], [4.879, 9.084, 24.44], [6.582, 5.584, 20.797], [9.104, 5.755, 20.238], [7.732, 3.836, 22.437], [6.628, 7.312, 18.783], [6.319, 5.584, 22.918], [1.068, 2.087, 22.914], [1.338, 2.11, 20.81], [9.228, 8.043, 17.733], [5.591, 5.685, 16.728], [1.07, 9.086, 22.912], [0.162, 5.37, 19.016], [10.131, 2.084, 24.441], [2.63, 0.343, 20.396], [9.339, 0.405, 18.749], [2.438, 9.089, 24.387], [2.436, 5.59, 24.388], [3.733, 0.334, 24.017], [7.979, 3.819, 20.291], [3.852, 1.912, 20.138], [2.773, 3.816, 20.282], [6.926, 7.269, 15.64], [4.143, 3.988, 18.771], [3.46, 4.86, 14.939], [5.337, 8.949, 18.847], [2.483, 7.336, 22.43], [1.315, 9.104, 20.74], [4.878, 5.584, 24.44], [4.729, 9.456, 17.105], [7.687, 5.587, 24.394], [6.615, 2.151, 20.734], [5.41, 2.282, 18.84], [-0.048, 3.837, 22.628], [6.587, 9.054, 20.789], [-0.046, 7.337, 22.627], [10.131, 9.086, 24.44], [8.984, 7.336, 24.02], [1.4, 3.753, 18.804], [9.106, 2.051, 20.63], [5.276, 5.602, 19.183], [1.073, 7.296, 18.899], [0.141, 9.255, 18.921], [3.732, 3.834, 24.018], [7.733, 0.336, 22.435], [9.107, 8.957, 20.273], [7.689, 2.088, 24.395], [7.734, 7.335, 22.436], [0.023, 2.055, 19.18], [1.344, 5.514, 20.73], [6.32, 2.086, 22.92], [1.4, 0.41, 18.839], [1.331, 8.659, 14.745], [3.839, 5.599, 20.66], [2.482, 0.336, 22.431], [5.205, 0.336, 22.628], [8.985, 0.335, 24.018], [-0.046, 0.336, 22.624], [1.068, 5.588, 22.914], [2.641, 7.321, 20.241], [4.879, 2.085, 24.444], [6.321, 9.086, 22.917], [7.884, 0.329, 20.269], [5.207, 7.335, 22.627], [8.983, 3.835, 24.021], [7.688, 9.088, 24.393], [7.871, 7.384, 20.366], [2.48, 3.836, 22.433], [10.13, 5.586, 24.442], [6.663, 3.92, 18.777], [7.552, 2.134, 14.996], [2.999, 0.431, 15.177], [9.683, 5.947, 17.187], [0.842, 9.266, 16.842], [2.077, 5.7, 16.591], [4.054, 7.201, 18.774], [0.624, 3.512, 15.064], [4.321, 0.373, 16.202], [4.826, 1.761, 17.088], [5.341, 7.004, 13.014], [0.711, 8.582, 15.815], [6.726, 1.326, 14.945], [6.271, 6.487, 16.178], [2.542, 9.831, 13.96], [9.705, 7.179, 16.958], [5.898, 0.476, 14.892], [0.171, 1.996, 16.761], [0.409, 2.764, 15.909], [2.769, 5.274, 15.761], [9.404, 3.719, 18.794], [10.297, 7.531, 15.794], [6.379, 0.33, 18.923]]}, "run_times": ["melt and quench of 2 cells with the learned potential PET-MAD, 64 runs (167 atoms): 2,160 to 5,905 s each on 4 vCPUs (AMD EPYC, Intel Xeon).", "r²SCAN relaxation, 125 runs (167 atoms): 148 to 845 s each on 16 vCPUs (AMD EPYC, Intel Xeon).", "HSE06 single point, 4 runs (167 atoms): 375 to 515 s each on 16 vCPUs (AMD EPYC)."]}